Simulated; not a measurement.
{"formula": "AsS5F", "space_group": "P1", "property": "band gap under pressure", "method": {"name": "r²SCAN+rVV10, from cells of slightly less and more volume with the shape and atoms relaxed, at 0 K", "program": "dft", "known_error": "In our tests of r²SCAN on nine mostly stiff crystals without moments, the gap's dE/d ln V was on average 1.0 eV from the measured one and its dE/dP 7 meV per GPa, though a soft crystal's error per GPa can be many times that."}, "notes": ["Its molecules, chains or layers are only weakly bound to one another, so the modulus, and any slope per GPa, is rough.", "The remaining notes are on the crystal's structure and ground state.", "The gap in r²SCAN+rVV10 is typically 20 to 30% too narrow, by our tests."], "caution": "Some of these results are doubtful; see the notes after them.", "structure": {"cell": {"a": 4.471, "b": 4.631, "c": 8.088, "alpha": 104.14, "beta": 88.26, "gamma": 100.81}, "sites": [["As", "1a", 0, 0, 0], ["S", "1a", 0.0301, 0.2191, 0.7771], ["S", "1a", 0.0584, 0.71, 0.3356], ["S", "1a", 0.3819, 0.7096, 0.5149], ["S", "1a", 0.6662, 0.4283, 0.3858], ["S", "1a", 0.7462, 0.5144, 0.869], ["F", "1a", 0.375, 0.9183, -0.0148]], "relaxed_in": "r²SCAN+rVV10", "starting_structure": "a calculated one from the Alexandria database"}, "values": {"gap_slope_with_pressure_meV_per_GPa": -117, "gap_slope_with_log_volume_eV": 1.79, "least_direct_gap_slope_with_log_volume_eV": 0.72, "hydrostatic_bulk_modulus_GPa": 15.3}, "ground_state": {"method": "r²SCAN+rVV10", "program": "dft", "energy_above_hull_meV_per_atom": 101, "band_gap_eV": 1.15, "magnetic_order": "none"}, "notes_on_the_results": {"notes": ["With 2% less and more volume (steps of 0.02 in ln V), and the shape and atoms relaxed, the pressure changes by +0.33 and −0.28 GPa, which is a bulk modulus of 15.3 GPa. Each 1% of volume changes a by 0.10%, b by 0.10% and c by 0.71%, and the angles too.", "The r²SCAN+rVV10 gap changes by −36 meV when squeezed and by +36 meV when stretched, so dE/d ln V is 1.79 eV and dE/dP is −116.9 meV per GPa.", "The least direct gap changes by −15 meV when squeezed and by +14 meV when stretched, so its dE/d ln V is 0.72 eV and its dE/dP is −46.8 meV per GPa.", "A slope of under 1 eV in the volume is within the method's error, so even its sign is unsure."]}, "run_times": {"this_property": ["r²SCAN+rVV10 relaxation in a fixed cell, 11 runs (7 atoms, 270 k-points): from 11 s (1 step) to 44 s (8 steps) on 16 vCPUs (AMD EPYC), summing to 4.8 min.", "r²SCAN+rVV10 single point with band energies, 3 runs (7 atoms, 75 k-points, bands at 110 k-points): 6 to 8 s each on 16 vCPUs (AMD EPYC), summing to 21 s.", "Together these used 83 vCPU-minutes."]}}